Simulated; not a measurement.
{"formula": "CoSbS", "space_group": "Pbca", "property": "point defect", "of": {"defect": "O on S's site"}, "method": {"name": "HSE06 supercell at one k-point, with the atoms held where r²SCAN left them after a search in PBEsol, and corrected for its size", "program": "VASP 6.6.1, with our DFT code for the band gap and the permittivities, and pydefect 0.10.1 for the correction"}, "notes": ["Charges from +2 to −2 were calculated, in a supercell of 96 atoms whose images lie 11.8 Å apart. There, at one mean-value k-point, away from Γ, VASP relaxed 15 defect structures with PBEsol, and then, with r²SCAN, the best at each charge that the defect held. A relaxation stops, often at its first step in the second functional, once it is predicted to gain under 4 meV more in the first or 8 meV in the second, and that gain is counted. One that runs out of steps may have up to 50 meV left. The size correction (after Kumagai and Oba) uses a static permittivity of 25 to 29 by axis.", "VASP then ran HSE06 on one of the defect's structures and on the perfect cell, with the atoms held. Those are the states that were stable in r²SCAN or might become so, and the hybrid hasn't tested any other charge. The valence-band top is the perfect cell's highest level, moved by r²SCAN's step from its k-point to the true top, and the gap of 1.0 eV is HSE06's by our DFT code. These values leave out spin–orbit coupling, which hardly changes the ground state's gap.", "An electron that might trap itself beside it wasn't sought. Only the nearest neighbours are listed, so longer bonds may be left out.", "HSE06 may make the gap of a non-magnetic compound of Co far too wide, as it does pyrite's by over 1 eV, so levels may lie nearer one edge or both than is given."], "caution": "The crystal's structure or ground state is in some doubt; see the notes after the results.", "values": {"host_band_gap_eV": 1.0, "stable_charges": [0], "transition_levels": []}, "structure": {"cell": {"a": 5.845, "b": 5.924, "c": 11.669}, "sites": [["Co", "8c", 0.0152, 0.1801, 0.1401], ["Sb", "8c", 0.1297, 0.1916, 0.9305], ["S", "8c", 0.1254, 0.5563, 0.1859]], "relaxed_in": "r²SCAN", "starting_structure": "a calculated one from the Materials Project"}, "ground_state": {"method": "r²SCAN", "program": "our DFT code", "energy_above_hull_meV_per_atom": 50, "magnetic_order": "none"}, "notes_on_the_results": {"notes": ["The defect is neutral at every Fermi level, with no level found in the gap. No positive state was found to be stable in the gap. No negative state was found to be stable in the gap.", "Counting from the valence-band top, the study from r²SCAN's energies, in the same gap, has no level in the gap.", "At a charge of 0, it has 1 Sb at 2.05 Å and 2 Co at 2.12 to 2.23 Å, where S had 3 Co at 2.29 to 2.38 Å and 1 Sb at 2.51 Å (of which 1 Co is now 2.83 Å away), and lies 0.4 Å off the site.", "The remaining notes are on the crystal's structure and ground state.", "The crystal lies 50 meV per atom above another structure of this formula, a measured one (COD 9004094) in space group Pbca too but with its atoms arranged differently.", "In r²SCAN, a gap as narrow as this crystal's is often half the real one, or less."], "on_the_method": {"known_error": "This sort of defect wasn't checked systematically, but donors' levels deeper than 0.1 eV were 0.3 eV from measured ones on average, and anion vacancies' 0.5 eV."}}, "run_times": {"this_property": ["Our DFT code, r²SCAN single point (24 atoms, 24 k-points): 30 s on 4 vCPUs (Intel Xeon).", "Our DFT code, HSE06 single point with band energies (24 atoms, 75 k-points, bands at 8 k-points): 9.8 min on 32 vCPUs (Intel Xeon).", "Our DFT code, HSE06 single point (24 atoms, 75 k-points): 4.2 min on 32 vCPUs (Intel Xeon).", "Our DFT code, r²SCAN single point with band energies (24 atoms, 75 k-points, bands at 4 k-points): 44 s on 4 vCPUs (Intel Xeon).", "Our DFT code, r²SCAN DFPT Γ-point phonons, permittivity and Born charges with their ground state (24 atoms, 100 k-points, further k-points of its own for the field's response): 8.1 min on 16 vCPUs (Intel Xeon).", "pydefect, finite-size charge corrections, 12 runs: 2 to 4 s each on 4 vCPUs (AMD EPYC), summing to 32 s.", "Its runs, timed or not, include those on the perfect crystal, and the semilocal search for the defect's structures."]}}